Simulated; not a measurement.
{"material": "amorphous Ta₆₀Al₂₄Ge₁₆ oxide", "family": "optical oxide films and glasses", "design": {"base": "Ta", "second": "Al", "second_percent": 24, "third": "Ge", "third_percent": 16, "fourth": null, "fourth_percent": 0}, "nominal_atomic_percent": {"Al": 7.55, "Ge": 5.03, "O": 68.55, "Ta": 18.87}, "method": "One cell of this glass, which learned potentials quenched from the melt and DFT then relaxed. One cell's values scatter about the glass's. Springs kept the hot anions from pairing. So fast a quench leaves more disorder than a real glass has, and the composition may really crystallise or unmix. VASP then calculated the cells in r²SCAN+rVV10 at one k-point, without spin. A learned potential proposes how the ions follow a strain or a field, and directions in which it slides are pinned. That can leave one cell's modulus a fifth too high. The moduli are Voigt's averages, an upper bound. Neighbours are counted within 1.32 times the cation's usual distance to its three nearest anions, and their means are over the cations. The mean bond length averages each kind of bond's median. The formation energy is from the elements' crystals and molecules, with no correction. The electrons' responses are plain r²SCAN's. The spectrum is of independent electrons on a finer mesh, with the empty bands raised by HSE06's shift. Tauc's line is fitted where α is 30,000 to 200,000 per cm, and no gap is given where it ends well below the cells' lowest transitions. The index is at 633 nm, from ε∞ in a finite field, with that spectrum's dispersion.", "check_against_measurements": {"summary": "Against measurements on dense films and bulk glasses of oxides and oxynitrides, this method's mean error, and its root-mean-square error in a change, were: density 1% low and 5% (45 cases); Young's modulus 18% low and 21% (29 cases); index 1% high and 3% (34 cases); dielectric constant κ 3% low and 37% (76 cases); Tauc gap 13% low and 23% (31 cases, and 1 with no value). Over amorphous materials of all sorts, they were 1% high and 2% for 50 bond lengths, and 1% high and 13% for 53 coordination numbers. No formation energy or thermal conductivity was compared.", "properties": {"density": {"bar": "met", "least_change_taken_as_resolved": "12%"}, "Young's modulus": {"bar": "missed, with an error in a change of 21% (23% among films), against a bar of 11% and 64% for predicting no change", "least_change_taken_as_resolved": "26%"}, "refractive index": {"bar": "missed, with an error in a change of 4.1% among films, against a bar of 3.5% and 19% for predicting no change", "least_change_taken_as_resolved": "7%"}, "dielectric constant κ": {"bar": "missed, with an error in a change of 37% (45% among films), against a bar of 15% and 90% for predicting no change", "least_change_taken_as_resolved": "57%"}, "Tauc gap": {"bar": "missed, with an error in a change of 23%, against a bar of 9% and 39% for predicting no change", "least_change_taken_as_resolved": "26%"}, "mean bond length": {"bar": "missed, with an error in a change of 2.7% among films, against a bar of 2% and 22% for predicting no change", "least_change_taken_as_resolved": "4%"}, "mean coordination number": {"bar": "missed, with an error in a change of 13% (15% among films), against a bar of 10% and 69% for predicting no change", "least_change_taken_as_resolved": "17%"}}}, "atoms_in_the_cell": {"Al": 8, "Ge": 5, "O": 67, "Ta": 18}, "density_g_per_cm3": 6.218, "youngs_modulus_gpa": 100.381, "mean_coordination": 5.161, "mean_bond_length_angstrom": 1.904, "formation_energy_ev_per_atom": -2.849, "static_dielectric_constant": 13.123, "refractive_index": 1.945, "tauc_gap_ev": 4.789, "bulk_modulus_gpa": 80.411, "shear_modulus_gpa": 38.849, "electronic_dielectric_constant": 3.65, "hse06_gap_between_levels_at_gamma_ev": 4.677, "failures": [], "structure_from_the_learned_potential": {"cubic_cell_side_angstrom": 11.005, "positions_angstrom": {"Al": [[9.927, 9.528, 5.715], [7.895, 3.567, 1.765], [2.964, 9.69, 3.05], [4.687, 3.981, 0.963], [0.687, 7.554, 3.999], [1.88, 5.371, 9.157], [0.427, 10.633, 3.375], [5.451, 5.398, 5.216]], "Ge": [[1.114, 0.039, 6.723], [4.393, 4.629, 8.004], [5.847, 2.729, 3.745], [8.538, 7.332, 8.363], [8.662, 8.514, 0.383]], "O": [[2.962, 8.011, 10.587], [4.957, 7.23, 5.784], [5.501, 3.743, 10.39], [1.2, 9.03, 3.168], [1.065, 1.65, 0.406], [4.559, 5.888, 0.917], [1.038, 2.873, 3.132], [2.235, 9.659, 7.047], [10.736, 9.888, 7.308], [10.51, 6.434, 3.294], [3.664, 5.802, 9.098], [8.421, 5.629, 8.679], [0.028, 4.396, 1.427], [6.145, 4.269, 8.025], [3.872, 8.134, 2.416], [2.099, 1.255, 5.805], [0.226, 8.171, 5.582], [2.039, 0.358, 3.116], [0.321, 4.681, 5.125], [1.626, 4.763, 7.545], [0.924, 9.82, 0.666], [4.327, 1.841, 3.722], [2.106, 6.46, 4.144], [8.673, 8.554, 4.866], [2.372, 7.222, 6.77], [7.265, 1.688, 3.536], [7.577, 2.511, 9.449], [10.11, 7.407, 7.672], [8.257, 8.347, 9.727], [7.977, 4.68, 0.436], [0.105, 10.817, 5.121], [2.741, 3.743, 4.92], [5.79, 9.593, 6.061], [3.984, 2.93, 8.2], [9.776, 0.027, 2.919], [1.232, 0.786, 8.353], [5.982, 3.708, 5.1], [7.139, 6.068, 5.485], [7.592, 10.776, 9.011], [6.087, 3.564, 2.14], [6.171, 6.425, 9.838], [3.486, 9.436, 4.728], [4.365, 10.431, 2.035], [5.173, 0.843, 9.61], [10.19, 7.732, 0.54], [2.974, 11.002, 10.514], [6.513, 0.661, 0.745], [1.002, 6.861, 9.351], [1.805, 4.168, 10.396], [1.695, 6.813, 1.437], [6.245, 1.195, 7.11], [4.557, 8.55, 8.296], [8.536, 10.722, 6.197], [4.577, 5.611, 3.684], [5.404, 8.896, 0.092], [8.611, 10.294, 0.647], [6.157, 7.794, 3.594], [8.882, 4.007, 3.157], [10.076, 0.737, 9.978], [4.07, 5.126, 6.391], [3.937, 2.234, 0.866], [7.472, 8.297, 7.308], [6.881, 10.112, 2.9], [3.035, 4.231, 1.905], [8.554, 2.002, 1.121], [7.403, 7.913, 1.394], [0.904, 9.25, 9.352]], "Ta": [[3.41, 6.239, 2.401], [8.058, 0.445, 2.34], [1.044, 7.999, 0.092], [1.109, 0.132, 10.144], [8.319, 0.902, 10.357], [10.613, 4.603, 3.322], [4.618, 7.645, 9.914], [2.49, 2.028, 4.174], [2.039, 5.246, 5.791], [1.517, 3.353, 1.018], [4.551, 0.557, 0.453], [0.812, 8.203, 7.646], [3.898, 8.64, 6.344], [6.993, 7.87, 5.287], [5.807, 8.801, 2.054], [7.089, 10.468, 7.198], [5.731, 2.243, 8.595], [7.097, 4.828, 9.82]]}}, "structure_relaxed_by_dft": {"cubic_cell_side_angstrom": 10.944, "positions_angstrom": {"Al": [[9.884, 9.496, 5.662], [7.854, 3.563, 1.758], [2.962, 9.646, 3.019], [4.66, 3.949, 0.961], [0.688, 7.516, 3.958], [1.846, 5.351, 9.14], [0.447, 10.588, 3.325], [5.422, 5.363, 5.224]], "Ge": [[1.123, 0.049, 6.686], [4.333, 4.597, 7.989], [5.831, 2.716, 3.751], [8.502, 7.268, 8.292], [8.622, 8.455, 0.386]], "O": [[2.936, 7.974, 10.527], [4.966, 7.161, 5.799], [5.446, 3.749, 10.313], [1.21, 8.982, 3.131], [1.058, 1.643, 0.428], [4.534, 5.861, 0.903], [1.002, 2.857, 3.131], [2.244, 9.608, 7.027], [10.67, 9.835, 7.267], [10.417, 6.417, 3.295], [3.62, 5.794, 9.066], [8.387, 5.562, 8.585], [10.908, 4.373, 1.438], [6.09, 4.255, 7.953], [3.847, 8.088, 2.389], [2.175, 1.23, 5.798], [0.26, 8.157, 5.533], [2.05, 0.368, 3.07], [0.291, 4.649, 5.138], [1.601, 4.718, 7.543], [0.86, 9.79, 0.676], [4.33, 1.803, 3.693], [2.087, 6.407, 4.124], [8.649, 8.508, 4.808], [2.362, 7.173, 6.743], [7.242, 1.672, 3.556], [7.526, 2.534, 9.374], [10.052, 7.312, 7.543], [8.324, 8.323, 9.64], [7.936, 4.672, 0.432], [0.139, 10.788, 5.081], [2.723, 3.731, 4.869], [5.748, 9.546, 5.984], [3.927, 2.893, 8.166], [9.741, 0.025, 2.91], [1.21, 0.817, 8.302], [5.933, 3.666, 5.133], [7.132, 6.003, 5.449], [7.556, 10.719, 8.937], [6.057, 3.544, 2.137], [6.166, 6.415, 9.757], [3.466, 9.363, 4.688], [4.364, 10.377, 2.034], [5.171, 0.816, 9.525], [10.128, 7.64, 0.6], [2.943, 10.933, 10.457], [6.512, 0.67, 0.72], [0.944, 6.825, 9.316], [1.793, 4.17, 10.385], [1.682, 6.762, 1.45], [6.191, 1.189, 7.004], [4.561, 8.53, 8.252], [8.501, 10.684, 6.125], [4.576, 5.576, 3.682], [5.373, 8.931, 0.063], [8.572, 10.23, 0.645], [6.122, 7.722, 3.564], [8.769, 3.998, 3.193], [10.013, 0.743, 9.939], [4.015, 5.077, 6.369], [3.926, 2.208, 0.848], [7.429, 8.255, 7.256], [6.848, 10.049, 2.881], [3.034, 4.184, 1.935], [8.525, 2.01, 1.121], [7.334, 7.83, 1.347], [0.874, 9.206, 9.311]], "Ta": [[3.384, 6.189, 2.406], [8.027, 0.453, 2.337], [1.023, 7.962, 0.105], [1.058, 0.149, 10.088], [8.237, 0.907, 10.298], [10.508, 4.583, 3.332], [4.609, 7.615, 9.867], [2.503, 2.012, 4.155], [2.007, 5.212, 5.786], [1.48, 3.338, 1.062], [4.526, 0.527, 0.419], [0.796, 8.15, 7.605], [3.885, 8.594, 6.312], [6.975, 7.808, 5.243], [5.768, 8.748, 2.036], [7.053, 10.404, 7.125], [5.697, 2.225, 8.494], [7.071, 4.777, 9.748]]}}, "run_times": ["melt and quench on the learned potential PET-MAD-S 1.6, 6 runs (98 to 99 atoms): 4,242 to 9,562 s each on 4 vCPUs (AMD EPYC, Intel Xeon).", "r²SCAN+rVV10 relaxation in VASP, 6 runs (98 to 99 atoms): 467 to 1,214 s each on 16 vCPUs (AMD EPYC, Intel Xeon).", "r²SCAN response to a field in VASP, 4 runs (98 to 99 atoms): 1,089 to 2,087 s each on 16 vCPUs (AMD EPYC, Intel Xeon).", "r²SCAN+rVV10 force constants in VASP, 4 runs (98 to 99 atoms): 824 to 1,042 s each on 16 vCPUs (AMD EPYC, Intel Xeon).", "r²SCAN+rVV10 elastic constants in VASP, 6 runs (98 to 99 atoms): 1,402 to 2,928 s each on 16 vCPUs (AMD EPYC, Intel Xeon).", "HSE06 levels in VASP, 4 runs (98 to 99 atoms): 191 to 351 s each on 16 vCPUs (AMD EPYC, Intel Xeon).", "r²SCAN optical spectrum in VASP, 4 runs (98 to 99 atoms): 510 to 850 s each on 16 vCPUs (AMD EPYC, Intel Xeon)."]}